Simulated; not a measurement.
{"formula": "Fe2Co", "space_group": "C2/m", "property": "magnetocrystalline anisotropy and orbital moments", "method": {"name": "r²SCAN with spin–orbit coupling, in the projected form, by second variation, summed by tetrahedra, without the spins' canting", "program": "dft", "known_error": "On 20 ferromagnetic metals in our tests, given their measured structures and orders, it had the measured easy direction for 16 and the anisotropy constant within a factor of two for 10, but another order can reverse its sign. r²SCAN has no unique form for spins that can tilt. On 60 random magnets with small cells, in the DFT code but with smearing, older PAW data and coarser k-meshes, the spin–orbit part in its multicollinear form, which we trust less, differed from the projected form's by a median of 21%, and had the other sign for 6."}, "notes": ["The anisotropy field is 2K/M, the magnetic hardness is √(K/μ₀M²), and the bound on the energy product is for a coercivity as large as that field.", "The anisotropy is for 0 K, and includes the dipolar energy. We haven't tested the orbital moments against measurements.", "An element's sites are numbered as they come in the structure.", "The remaining notes are on the crystal's structure and ground state.", "r²SCAN puts the magnetic metals Cr, Fe and Co too low in energy beside many of their compounds, so one that has been made can seem unstable, most of all where that element is among its competing phases.", "r²SCAN can give a metal moments that are too large, or that the real one lacks, and can choose the wrong order."], "caution": "The crystal's structure or ground state is in some doubt; see the notes after the results.", "structure": {"cell": {"a": 8.969, "b": 2.834, "c": 5.709, "beta": 108.42}, "sites": [["Fe", "4i", 0.0012, 0, 0.2455], ["Fe", "4i", 0.3313, 0, 0.4124], ["Co", "4i", 0.3325, 0, 0.9175]], "relaxed_in": "r²SCAN", "starting_structure": "a calculated one from the Alexandria database"}, "values": {"anisotropy_constant_MJ_per_m3": 0.07, "anisotropy_energy_meV_per_magnetic_atom": 0.005, "easy_axis": "[0.77 0 1]", "hard_axis": "[−0.44 0 1]", "direction_is_clear_of_the_k_point_error": true, "anisotropy_field_T": 0.071, "magnetic_hardness_parameter": 0.12, "bound_on_the_energy_product_kJ_per_m3": 136, "spin_magnetisation_T": 2.48, "orbital_moments_μB": {"spins along [0.77 0 1]": {"Fe1": 0.051, "Fe2": 0.052, "Co": 0.072}, "spins along b": {"Fe1": 0.052, "Fe2": 0.052, "Co": 0.072}}}, "measured": ["Measured on Fe2Co (phase not stated): saturation magnetisation 2.43 T (298 K, saturation induction, approximate composition)."], "ground_state": {"method": "r²SCAN", "program": "dft", "energy_above_hull_meV_per_atom": 32, "magnetic_order": "ferromagnetic"}, "notes_on_the_results": {"notes": ["Spin–orbit coupling is added to the collinear state by second variation. In r²SCAN the spin moments within atomic spheres are Fe1 2.91, Fe2 2.83, Co 1.99 μB. The magnetic atoms are taken to be those of Fe1, Fe2 and Co.", "The easiest direction is [0.77 0 1]. Spins along b cost 0.0050 meV per magnetic atom more, and along [−0.44 0 1], the hardest, 0.0198. The barrier between the first two is K = 0.070 MJ/m³, to within about 0.027 from the k-points and how they are summed.", "In meV per magnetic atom, the energy along b less that along [0.77 0 1] is made of +0.0053 from spin–orbit coupling in second variation with smearing, +0.0010 from removing the smearing and −0.0013 from the dipolar fields between the atoms (without a sample's shape). Half the change in each element's spin–orbit energy is Fe +0.0120, Co −0.0070. That splits what two elements cause together equally between them, and would add up to the first part if second order were exact.", "Orbital moments are means over a site's atoms, projected on orthogonalised (Löwdin) atomic orbitals, in second variation, and positive where parallel to the atom's spin.", "The dipolar part is summed over the spin density of the run without spin–orbit coupling. It leaves out each atom's field on itself, taking an atom to be all the points that lie nearest to it.", "In its projected form, r²SCAN sees the spin density only along the direction that is being tested, so a tilt of the spins away from that direction has no exchange field. Symmetry lets the spins cant when they lie along some of these directions. The projected form leaves out the energy of that canting, which can exceed the whole anisotropy, and reverse its sign.", "The finest k-mesh has 5,400 points. The directions' energies are summed on it by tetrahedra, which have no smearing but converge more slowly with the k-mesh. The density, the spin and orbital moments and the elements' shares have a Gaussian smearing of 0.1 eV. The PAW data and the cutoff, of 561 eV, are the defaults of the DFT code.", "The remaining notes are on the crystal's structure and ground state.", "Another structure of this formula, one from Alexandria in space group Cmmm, lies 30 meV per atom below the crystal."]}, "run_times": {"this_property": ["r²SCAN single point (6 atoms, 675 k-points, spin-polarised): 42 s on 4 vCPUs (Intel Xeon).", "NumPy and SciPy, dipolar sum over the spin density: 4 s on 4 vCPUs (Intel Xeon).", "r²SCAN single point with force-theorem magnetic anisotropy, continued from the converged state (6 atoms, 675 k-points, 5,400-point k-mesh for the non-self-consistent bands, spin-polarised): 11 min on 4 vCPUs (Intel Xeon).", "Together these used 45 vCPU-minutes."]}}